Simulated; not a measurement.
{"formula": "HfOS", "space_group": "P4/nmm", "property": "Bader charges", "method": {"name": "r²SCAN, with Bader's analysis of the density", "program": "our DFT code", "known_error": "In our tests on over 100 crystals, our DFT code's and VASP's mean charges of an element differed by 0.01 e in the median, and by about 0.3 e at most, in perchlorates, where our DFT code's match a calculation with all the electrons."}, "notes": ["A Bader charge is not an oxidation state: in a salt it's usually smaller, and in an alloy it also counts how the atoms share the space.", "Our own script averages the atoms' charges, and gives any maximum of the density on a bond between two like atoms of a non-metal or metalloid to those atoms.", "The values leave out spin–orbit coupling.", "The remaining notes are on the crystal's structure and ground state.", "The gap in r²SCAN is typically 20 to 30% too narrow, by our tests.", "With spin–orbit coupling a gap in r²SCAN is usually too narrow, so it needn't be nearer the real one than the gap without."], "values": {"mean_charges_e": {"Hf": 2.51, "O": -1.34, "S": -1.17}, "mean_basin_volumes_Å3": {"Hf": 10.6, "O": 10.0, "S": 19.9}}, "structure": {"origin_choice": 2, "cell": {"a": 3.568, "c": 6.355}, "sites": [["Hf", "2c", 0.25, 0.25, 0.1962], ["O", "2a", 0.75, 0.25, 0], ["S", "2c", 0.25, 0.25, 0.6291]], "relaxed_in": "r²SCAN", "starting_structure": "a calculated one from the Materials Project"}, "ground_state": {"method": "r²SCAN", "program": "our DFT code", "energy_above_hull_meV_per_atom": 56, "magnetic_order": "none"}, "notes_on_the_results": {"notes": ["The remaining notes are on the crystal's structure and ground state.", "The crystal lies 56 meV per atom above another structure of this formula, one from the Materials Project in space group P2_13."]}, "run_times": {"this_property": ["Our DFT code, r²SCAN single point with Bader charges (6 atoms, 486 k-points): 6 s on 4 vCPUs (AMD EPYC)."]}}